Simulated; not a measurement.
{"formula": "La2Ni3Ga4Al", "space_group": "P-4m2", "property": "electric field gradients and quadrupole couplings", "method": {"name": "r²SCAN", "program": "our DFT code", "known_error": "In our tests on 74 crystals, 83 quadrupole couplings of various elements lay typically 10% from the measured ones, and within 25% four times in five, though small ones can be far off."}, "notes": ["The gradients are for atoms at rest. Vzz is the tensor's principal value of largest size. A coupling is the size of eQVzz/h, for the isotope's tabulated quadrupole moment Q (Stone, IAEA, INDC(NDS)-0833, 2021). A site's number counts its element's sites in the structure's order."], "caution": "Some of these results are doubtful; see the notes after them.", "values": {"sites": {"La": {"Vzz_1e21_V_per_m2": 6.3, "asymmetry": 0.25, "isotope": "139La", "quadrupole_coupling_size_MHz": 31.4, "highest_NQR_line_MHz": 6.68}, "Ni1": {"Vzz_1e21_V_per_m2": null}, "Ni2": {"Vzz_1e21_V_per_m2": -1.43, "asymmetry": 0.78, "isotope": "61Ni", "quadrupole_coupling_size_MHz": 5.6, "highest_NQR_line_MHz": 3.07}, "Ga1": {"Vzz_1e21_V_per_m2": -3.23, "asymmetry": 0.0, "isotope": "69Ga", "quadrupole_coupling_size_MHz": 13.4, "highest_NQR_line_MHz": 6.69}, "Ga2": {"Vzz_1e21_V_per_m2": -2.48, "asymmetry": 0.0, "isotope": "69Ga", "quadrupole_coupling_size_MHz": 10.3, "highest_NQR_line_MHz": 5.13}, "Ga3": {"Vzz_1e21_V_per_m2": 0.8, "asymmetry": 0.58, "isotope": "69Ga", "quadrupole_coupling_size_MHz": 3.31, "highest_NQR_line_MHz": 1.75}, "Al": {"Vzz_1e21_V_per_m2": -1.32, "asymmetry": 0.0, "Vzz_axis": "along c", "isotope": "27Al", "quadrupole_coupling_size_MHz": 4.67, "highest_NQR_line_MHz": 1.4}}}, "structure": {"cell": {"a": 4.172, "c": 10.358}, "sites": [["La", "2g", 0, 0.5, 0.2588], ["Ni", "1a", 0, 0, 0], ["Ni", "2g", 0, 0.5, 0.6237], ["Ga", "1c", 0.5, 0.5, 0.5], ["Ga", "1d", 0, 0, 0.5], ["Ga", "2g", 0, 0.5, 0.8591], ["Al", "1b", 0.5, 0.5, 0]], "relaxed_in": "r²SCAN", "starting_structure": "a calculated one from the Alexandria database"}, "ground_state": {"method": "r²SCAN", "program": "our DFT code", "energy_above_hull_meV_per_atom": 87, "magnetic_order": "none"}, "notes_on_the_results": {"notes": ["In 10²¹ V/m², Vzz comes out as −0.1 (asymmetry 0.00) at Ni1. That isn't given as a value, since it changes much with the k-points.", "By Löwdin's projections, Al's p orbital along the axis of Vzz holds 0.77 electrons, and the two across it 0.73 each on average. These counts move charge from anions to cations, so they compare only between sites with like neighbours, and to about 0.03 electron. In our tests an imbalance of under 0.2 electron followed the gradient poorly.", "The gradient at Ni2 is less sure than the known error says. In our repeats of gradients over 0.3 × 10²¹ V/m² that passed our other checks, our DFT code's and VASP's sizes differed by over a quarter at 17 of 48 sites of Ni and 12 of 44 of Ir, against 4% of all others.", "At La, Ni2, Ga1, Ga2 and Ga3, a coarser mesh of k-points may change the gradient by up to a quarter, or by 0.04 × 10²¹ V/m² where it is small."]}, "run_times": {"this_property": ["Our DFT code, r²SCAN single point with electric field gradients (10 atoms, 2,250 k-points): 48 s on 16 vCPUs (AMD EPYC).", "Our DFT code, r²SCAN single point with electric field gradients (10 atoms, 1,014 k-points): 69 s on 4 vCPUs (AMD EPYC).", "Our DFT code, r²SCAN single point (10 atoms, 486 k-points): 97 s on 4 vCPUs (Intel Xeon).", "Together these used 24 vCPU-minutes."]}}